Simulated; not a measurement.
{"formula": "Na2Ni2TiS4", "space_group": "C2/m", "property": "magnetic ordering temperature, exchange couplings and magnons", "method": {"name": "r²SCAN linear response, with a classical Monte Carlo", "program": "The DFT code and UppASD 6.0.2"}, "notes": ["The spins are turned slightly, with all the electrons free to relax, and the energy is mapped on E = −Σ J e·e over pairs of unit vectors, so a positive J favours parallel spins.", "The Curie–Weiss temperature is much rougher than an ordering temperature, and can have the wrong sign where couplings compete.", "A coupling's neighbours are the number of such pairs that an atom of its first site has, on average.", "An element's sites are numbered as they come in the structure.", "The remaining notes are on the crystal's structure and ground state.", "r²SCAN can give a metal moments that are too large, or that the real one lacks, and can choose the wrong order."], "caution": "Some of these results are doubtful; see the notes after them.", "structure": {"cell": {"a": 13.262, "b": 3.547, "c": 6.919, "beta": 110.86}, "sites": [["Na", "4i", 0.1325, 0, 0.5566], ["Ni", "4i", 0.3184, 0, 0.0087], ["Ti", "2a", 0, 0, 0], ["S", "4i", 0.2005, 0, 0.1938], ["S", "4i", 0.4865, 0, 0.2388]], "relaxed_in": "r²SCAN", "starting_structure": "a calculated one from the Alexandria database"}, "values": {"curie_temperature_K": 202, "mean_field_temperature_K": 350, "curie_weiss_temperature_K": 256, "model_keeps_the_order": true, "magnon_bandwidth_meV": 505, "spin_wave_stiffness_meV_Å2": 356, "exchange_stiffness_pJ_per_m": 1.6, "mean_spins_with_what_they_induce_μB": {"Ni": 0.93, "Ti": 0.2}, "chief_couplings": [{"pair": "Ni–Ni", "distance_Å": 2.51, "neighbours": 2, "spins": "parallel", "J_meV": 23.8}, {"pair": "Ni–Ni", "distance_Å": 3.55, "neighbours": 2, "spins": "parallel", "J_meV": 3.4}, {"pair": "Ni–Ni", "distance_Å": 4.86, "neighbours": 1, "spins": "parallel", "J_meV": 9.7}, {"pair": "Ni–Ni", "distance_Å": 6.86, "neighbours": 4, "spins": "parallel", "J_meV": 2.5}, {"pair": "Ni–Ni", "distance_Å": 8.5, "neighbours": 4, "spins": "parallel", "J_meV": 2.1}, {"pair": "Ni–Ni", "distance_Å": 8.5, "neighbours": 2, "spins": "parallel", "J_meV": 0.4}, {"pair": "Ni–Ni", "distance_Å": 9.04, "neighbours": 2, "spins": "parallel", "J_meV": 4.9}, {"pair": "Ni–Ti", "distance_Å": 3.01, "neighbours": 2, "spins": "opposed", "J_meV": -11.6}, {"pair": "Ni–Ti", "distance_Å": 4.2, "neighbours": 1, "spins": "opposed", "J_meV": -2.9}, {"pair": "Ti–Ti", "distance_Å": 3.55, "neighbours": 2, "spins": "parallel", "J_meV": 1.3}]}, "ground_state": {"method": "r²SCAN", "program": "dft", "energy_above_hull_meV_per_atom": 30, "magnetic_order": "ferrimagnetic", "kind_of_order_is_decided_in_this_method": false}, "notes_on_the_results": {"notes": ["In this calculation it is a metal. The moment on S1 (0.14 μB) counts as induced, and not as a spin. Induced moments are by Hirshfeld's partitioning.", "All of one atom's couplings add up to: Ni +101, Ti +49.9 meV. In such a sum each counts as positive where it favours this order. The model fades them out between 12 and 24 Å, and each sum is of the faded ones, though the chief couplings are given whole. In the model, parallel spins lie 31 meV per spin above this order, with the structure held.", "In the model this order is stable against every small turn, so no spiral, canting or other order lies lower.", "In one direction its order has next to no stiffness, since its layers or chains are hardly coupled or since couplings cancel, and a lone layer or chain of such spins never quite orders. So the Monte Carlo's figure is only an estimate: the temperature at which the order spreads across the finite sample that was simulated, or across one of its layers. Whether and where the real crystal orders would depend on its anisotropy and on quantum fluctuations, which are left out. In a ferrimagnet the Curie–Weiss temperature describes only the susceptibility far above the transition, and says little about the transition itself.", "The magnons are from linear spin-wave theory without anisotropy. Their stiffness is the geometric mean of three principal values that run from 87 to 1200 meV Å². The higher magnons would be broadened by the electrons' spin flips. The model holds these small moments at a fixed size, so its magnons may be far off.", "The response is on a k-mesh of 588 points, with a smearing of 0.1 eV.", "Moments this small change their size as they turn, which the model leaves out, so the temperatures may be wrong by a factor of two or more.", "A metal's distant couplings converge slowly. In our test on 142 metals of up to 16 atoms, by the force theorem, a k-mesh 1.5 times as fine, with the couplings faded out by 36 Å, changed the mean-field temperature by a median 1%. It changed those stiffnesses and magnon speeds that we would give as values by a median 3%, and one in ten by over 14%, and it reversed the order's stability against small turns in 9 of the metals.", "The remaining notes are on the crystal's structure and ground state.", "The magnetic order is undecided, since the lowest states are too close to rank with confidence."]}, "run_times": {"this_property": ["r²SCAN single point (9 atoms, 108 k-points, spin-polarised, light settings): 7 s on 4 vCPUs (AMD EPYC).", "r²SCAN single point with exchange couplings (9 atoms, 588 k-points, spin-polarised): 8.2 min on 8 vCPUs (Intel Xeon).", "UppASD, classical Heisenberg Monte Carlo temperature scan with the model's ground state and spin waves (3 spins and 1,710 couplings per cell, supercells of some thousands of spins): 9.4 min on 2 vCPUs (AMD EPYC).", "Together these used 85 vCPU-minutes."]}}